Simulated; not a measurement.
{"fragment": "cyclo[C(CHCH3)CHCHCHCH]", "formula": "C7H8", "covered_by": "Si*, 12 in the cell, or 12.3 a nm²", "face": "CsCl-type RuSi(110)", "about": "Part of a network of reactions for the thermal atomic layer deposition of RuSi on itself. The slab was cut from the crystal at rev-vdW-DF2's lattice (a = 2.931 Å), and is 6.3 Å thick, with its lowest 50% of atoms held and Ru and Si outermost. In rev-vdW-DF2 it had the lowest surface energy of 8 endings of 5 low-index faces that aren't polar, each in its smallest cell, at chemical potentials midway between those of the film's equilibria with its two neighbouring solids. In rev-vdW-DF2's tests of this slab with Cl, CO and an adatom, a finer k-mesh than the energies' moved an energy of adsorption by up to 0.03 eV (1.5%), a wider cell (where the site was the same) by 0.02 eV (1.1%), and more held layers by 0.04 eV (2.2%), where the percentages are of those energies' mean size. The film is taken to be this form of the crystal, though it may grow in another, or be amorphous.", "method": "Plane-wave PAW DFT in our DFT code. rev-vdW-DF2 made the structures and vibrations, from starts that learned potentials proposed, and r²SCAN+rVV10, optB88-vdW and RPBE are single points on those structures. optB88-vdW is close kin to rev-vdW-DF2, so their agreement shows little. RPBE has no dispersion, so it binds large fragments too weakly, to the slab and to each other. A star marks what is adsorbed. Energies are electronic, with no zero-point energy unless they say so. PET-MAD ran with D3 dispersion. The slab is Ru32Si32, with its lowest 32 atoms held, in a cell of 0.97 nm² by 27.5 Å, with a dipole correction. Its k-mesh is 2×2 shifted for structures and 3×3 for energies, which are extrapolated from a Gaussian smearing of 0.2 eV. Each energy had a search for lower electronic states. rev-vdW-DF2's also tested for a magnet, and the other methods have spin only where it found one. In a bond or a structure the slab's atoms are marked (s) and the layer's (l), and z is from the slab's highest atom under the layer alone. Atoms count as bonded within 1.22 times the sum of their covalent radii plus 0.1 Å, and hollows of different stacking aren't told apart. Wavenumbers are with the slab held still, so by the reduced mass the stretch of a bond to one of its atoms is too low, by up to about half where that atom is much the lighter. The layer is held still too, so the stretch of a heavy atom's bond to one of its light atoms can be several times too low. The layer serves as the surface. Its atoms stay near their places in the lowest arrangement found in which all touch the slab, and none of the slab's moves by over about 1.8 Å. Each energy is taken against that layer alone. Whatever the equation names is added to the whole layer. Whether such a layer would form, or last at a process's temperature, isn't tested here.", "the_layer_alone_in_rev-vdW-DF2": {"copies_by_their_bonds": {"Si to 1 Ru and 1 Si": 8, "Si to 2 Ru and 1 Si": 3, "Si to 1 Ru": 1}, "contacts_of_bonding_length_between_copies": {"Si–Si": 17}}, "known_errors": ["Against 9 binding energies of H, O and small molecules on Ru, Rh and Ir, derived from measurements, the mean absolute error was 0.33 eV (29% of the mean size) in rev-vdW-DF2, 0.49 (43%) in r²SCAN+rVV10, 0.33 (29%) in optB88-vdW and 0.29 (25%) in RPBE. In rev-vdW-DF2, all of them were too strong. RPBE's error is mostly that of NH₃ and two alkanes, which it binds too weakly or not at all. In rev-vdW-DF2, 7 differences between them of over 0.2 eV (0.61 on average) were 25% off, and 100% had the right sign. So rev-vdW-DF2 missed our pass mark (0.2 eV and 25%, with differences under 50% off and 85% right in sign). Trends between faces are barely tested. No measured case had a halogen, a precursor or a large ligand, or was on Mo or a compound.", "That check is of clean faces. Among spectators only two values were checked, water's binding among O on Ru and CO's barrier to burning among O on Rh (with 0.44 of a layer, against the measured 0.5), and the mean absolute error was 0.18 eV (20% of the mean size) in rev-vdW-DF2, 0.33 (37%) in r²SCAN+rVV10, 0.18 (21%) in optB88-vdW and 0.27 (30%) in RPBE. These are too few for a pass.", "A lower arrangement may exist. A fragment that is no step's reactant has seldom had such a start.", "Of 161 random states and tops on covered faces, a search twice as long from another seed found one lower by over 0.1 eV for 29 (18%), by 1.12 eV at most, and only a higher one for 25. It found one for 1 of the 2 that had none.", "In 14 random cases with no spin in the narrower cells, VASP's r²SCAN+rVV10 gave the saddles' heights over their two ends within 0.008 eV of this program's on average (1.0% of their mean size), and 0.04 eV at worst."], "search": "The learned potential PET-MAD relaxed 112 starts, and then 96 changes to the lowest. Another learned potential relaxed the lowest again, with more starts. DFT relaxed 5 of the proposed structures.", "reaction": "cyclo[C(CHCH3)CHCHCHCH](g) → cyclo[C(CHCH3)CHCHCHCH]*", "its_energy_eV": {"covered": {"rev-vdW-DF2": -1.54, "r²SCAN+rVV10": -1.79, "optB88-vdW": -1.6, "RPBE": -0.13, "range": "1.66 eV, 131% of their mean size (0.25 eV without RPBE)", "signs": "agree"}, "clean": {"rev-vdW-DF2": -1.72, "r²SCAN+rVV10": -1.85, "optB88-vdW": -1.61, "RPBE": -0.13}}, "rise_from_the_clean_face_eV": {"rev-vdW-DF2": 0.18, "r²SCAN+rVV10": 0.05, "optB88-vdW": 0.0, "RPBE": 0.0, "range": "0.18 eV, of values near zero (0.18 eV without RPBE)", "signs": "too near zero to tell"}, "in_rev-vdW-DF2": {"bonded": "C to 1 Si (×2)", "bonded_on_the_clean_face": "C to 1 Ru (×4)", "bonds_to_the_slab_Å": {"C5–Si(l)": [1.93], "C7–Si(l)": [2.0]}, "own_bonds_Å": {"C1–C5": 1.54, "C5–C7": 1.53, "C7–C8": 1.48, "C8–C10": 1.37, "C10–C12": 1.45, "C7–C14": 1.49, "C12–C14": 1.37}, "bader_charge_e": -1.2, "bader_charges_e": {"C1": 0.02, "C5": -0.59, "C7": -0.51, "C8": -0.07, "C10": -0.05, "C12": -0.04, "C14": -0.07}, "work_function_eV": {"the_layer_alone": 4.5, "with_it": 4.15}, "structure_Å": "C1 0.00 0.00 5.13; H2 0.53 0.97 5.16; H3 -0.65 -0.07 6.01; H4 0.75 -0.80 5.20; C5 -0.83 -0.13 3.84; H6 -1.51 0.74 3.78; C7 -1.70 -1.40 3.84; C8 -0.98 -2.68 3.97; H9 -0.09 -2.94 3.39; C10 -1.60 -3.46 4.91; H11 -1.30 -4.46 5.21; C12 -2.72 -2.73 5.46; H13 -3.42 -3.11 6.21; C14 -2.78 -1.50 4.86; H15 -3.51 -0.71 5.05; Si(l) 0.31 0.10 2.31; Si(l) -2.74 -1.37 2.14"}, "run_times": ["a search for a fragment's layers with the learned potential PET-MAD (84 atoms): 1,604 s on 16 vCPUs (AMD EPYC).", "anneals by molecular dynamics, and relaxations with a learned potential, and not DFT (76 atoms): 107 s on one shared H100.", "relaxations with a learned potential, and not DFT, 2 runs (76 to 91 atoms): 1 to 26 s each on one shared H100.", "rev-vdW-DF2 relaxation of a slab in our DFT code, 10 runs (76 to 91 atoms): 33 to 485 s each on 16 vCPUs (AMD EPYC, Intel Xeon).", "rev-vdW-DF2 single point on a slab in our DFT code, with a search for lower electronic states, 5 runs (76 to 91 atoms): 33 to 357 s each on 16 vCPUs (AMD EPYC, Intel Xeon).", "a search for a fragment's poses with the learned potential PET-MAD (91 atoms): 1,233 s on 16 vCPUs (Intel Xeon).", "r²SCAN+rVV10 single point on a slab in our DFT code, with a search for lower electronic states, 2 runs (76 to 91 atoms): 203 to 426 s each on 16 vCPUs (Intel Xeon).", "optB88-vdW single point on a slab in our DFT code, with a search for lower electronic states, 2 runs (76 to 91 atoms): 46 to 60 s each on 16 vCPUs (AMD EPYC).", "RPBE single point on a slab in our DFT code, with a search for lower electronic states, 2 runs (76 to 91 atoms): 33 to 47 s each on 16 vCPUs (AMD EPYC).", "rev-vdW-DF2 force constants of an adsorbate by finite differences in our DFT code, 3 runs (91 atoms): 404 to 737 s each on 16 vCPUs (AMD EPYC, Intel Xeon)."]}